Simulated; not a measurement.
{"formula": "Sb8Se3S9", "space_group": "P-1", "property": "Seebeck coefficient against doping and temperature", "of": {"carriers": "electrons"}, "method": {"name": "Boltzmann equation at a constant relaxation time, on HSE06's bands without spin–orbit coupling, as our own script fitted them to its levels and r²SCAN's", "program": "The DFT code and BoltzTraP2 26.3.1", "known_error": "In our only tests with gaps over 1 eV in r²SCAN, on three oxides and TiCoSb, whose gaps reach 2.2 eV, it fell short of all 14 measured coefficients, typically by a third. Those tests were with spin–orbit coupling. Our checks add no k-points between the lines that a note describes, so a value can occasionally be off by several times what they show, above all where many bands cross near an edge, as in a supercell."}, "notes": ["Each mass is that of one parabolic band with as many electrons and the same conductivity or Seebeck coefficient.", "While one sign of carrier conducts, the coefficient depends on how the relaxation time changes with energy, and not on its length. The second set of values has scattering in proportion to the density of states, which in doped crystals missed measurements by more, nearly always falling short, and sometimes had the wrong sign.", "The highest power factor is sought among the dopings of 10¹⁷ to 10²¹ per cm³ that give the coefficient the carriers' own sign, and leave the Fermi level within 0.5 eV of the gap.", "Doping only moves the Fermi level in the static crystal's bands, which is crude at 10²¹ per cm³. Phonon drag and polarons are left out, and whether the crystal can be so doped or so heated isn't calculated.", "The remaining notes are on the crystal's structure and ground state.", "The gap in r²SCAN+rVV10 is typically 20 to 30% too narrow, by our tests."], "caution": "Some of these results are doubtful; see the notes after them.", "values": {"net_doping_per_cm3": [1e+18, 1e+19, 1e+20, 1e+21], "seebeck_coefficient_microvolt_per_K": {"300 K": [-518, -322, -139, -17], "600 K": [-592, -394, -199, -38], "900 K": [-630, -432, -235, -60]}, "seebeck_coefficient_with_scattering_by_density_of_states_microvolt_per_K": {"300 K": [-465, -272, -116, 17], "600 K": [-560, -363, -174, 7], "900 K": [-599, -401, -205, -10]}, "seebeck_coefficient_by_axis_microvolt_per_K": {"best conducting": {"300 K": [-517, -321, -139, -16], "600 K": [-592, -394, -199, -30], "900 K": [-628, -430, -233, -47]}, "second": {"300 K": [-529, -333, -144, -15], "600 K": [-592, -393, -195, -62], "900 K": [-631, -433, -236, -99]}, "third": {"300 K": [-490, -295, -125, null], "600 K": [-598, -402, -218, null], "900 K": [-681, -484, -295, null]}}, "conductivity_over_relaxation_time_1e18_per_ohm_m_s": {"300 K": [0.067, 0.67, 6.5, 43], "600 K": [0.062, 0.62, 6.0, 40], "900 K": [0.056, 0.56, 5.4, 37]}, "conductivity_over_relaxation_time_by_axis_1e18_per_ohm_m_s": {"best conducting": {"300 K": [0.17, 1.7, 16, 110], "600 K": [0.15, 1.5, 15, 100], "900 K": [0.14, 1.4, 13, 88]}, "second": {"300 K": [0.028, 0.29, 2.9, 14], "600 K": [0.027, 0.27, 2.7, 16], "900 K": [0.025, 0.24, 2.4, 17]}, "third": {"300 K": [0.0052, 0.051, 0.41, null], "600 K": [0.0043, 0.043, 0.41, null], "900 K": [0.0044, 0.044, 0.44, null]}}, "undoped_seebeck_coefficient_microvolt_per_K": {"900 K": -646}, "undoped_seebeck_coefficient_with_scattering_by_density_of_states_microvolt_per_K": {"900 K": -881}, "undoped_seebeck_coefficient_by_axis_microvolt_per_K": {"best conducting": {"900 K": -819}, "second": {"900 K": -150}, "third": {"900 K": null}}, "undoped_conductivity_over_relaxation_time_1e18_per_ohm_m_s": {"900 K": 0.00041}, "undoped_conductivity_over_relaxation_time_by_axis_1e18_per_ohm_m_s": {"best conducting": {"900 K": 0.00092}, "second": {"900 K": 0.00025}, "third": {"900 K": 5.3e-05}}, "undoped_carriers_of_each_sign_per_cm3": {"900 K": 5900000000000000.0}, "fermi_level_above_the_conduction_band_bottom_eV": {"300 K": [-0.09, -0.03, 0.05, 0.32], "600 K": [-0.23, -0.11, 0.02, 0.3], "900 K": [-0.4, -0.22, -0.03, 0.28]}, "conductivity_mass_in_electron_masses": {"300 K": [0.42, 0.42, 0.44, 0.66], "600 K": [0.45, 0.46, 0.47, 0.7], "900 K": [0.51, 0.51, 0.52, 0.76]}, "seebeck_mass_in_electron_masses": {"300 K": [1.2, 1.2, 1.2, 0.55], "600 K": [1.1, 1.1, 1.0, 0.63], "900 K": [0.96, 0.96, 0.93, 0.69]}, "highest_power_factor_over_relaxation_time_1e10_W_per_m_K2_s": {"300 K": 13, "600 K": 24, "900 K": 33}, "doping_at_that_power_factor_per_cm3": {"300 K": 8e+19, "600 K": 1e+20, "900 K": 2e+20}, "seebeck_coefficient_at_that_power_factor_microvolt_per_K": {"300 K": -154, "600 K": -170, "900 K": -177}, "gap_of_these_bands_eV": 1.68}, "structure": {"cell": {"a": 7.746, "b": 11.295, "c": 12.222, "alpha": 90.31, "beta": 108.35, "gamma": 90}, "sites": [["Sb", "2i", 0.0511, 0.4671, 0.3536], ["Sb", "2i", 0.113, 0.3342, 0.9701], ["Sb", "2i", 0.1396, 0.8228, 0.5312], ["Sb", "2i", 0.2049, 0.96, 0.1508], ["Sb", "2i", 0.3083, 0.0334, 0.8532], ["Sb", "2i", 0.3606, 0.168, 0.473], ["Sb", "2i", 0.3928, 0.6721, 0.0293], ["Sb", "2i", 0.4448, 0.5336, 0.6462], ["Se", "2i", 0.0186, 0.1958, 0.7832], ["Se", "2i", 0.0961, 0.8691, 0.944], ["Se", "2i", 0.2711, 0.3048, 0.2863], ["S", "2i", 0.0633, 0.0613, 0.3783], ["S", "2i", 0.1461, 0.3757, 0.5458], ["S", "2i", 0.187, 0.5591, 0.1204], ["S", "2i", 0.2284, 0.6893, 0.7044], ["S", "2i", 0.3143, 0.4431, 0.8739], ["S", "2i", 0.3492, 0.6203, 0.4515], ["S", "2i", 0.3983, 0.1231, 0.0468], ["S", "2i", 0.4345, 0.9414, 0.6212], ["S", "2i", 0.4776, 0.8063, 0.2051]], "relaxed_in": "r²SCAN+rVV10", "starting_structure": "an ordered model of a disordered alloy, made by putting other elements into a structure from the Materials Project or the Crystallography Open Database and relaxing it with the learned potential PET-OMat"}, "ground_state": {"method": "r²SCAN+rVV10", "program": "dft", "energy_above_hull_meV_per_atom": 4, "magnetic_order": "none"}, "notes_on_the_results": {"notes": ["The bands are r²SCAN's, corrected by a fit to HSE06's own levels at 45 k-points. Near the edges the fit misses a point that is left out of it by about 8 meV, on average.", "The bands have a gap of 1.68 eV, against a gap of 1.34 eV in r²SCAN.", "Within 0.3 eV of their bottom, the conduction bands have minima at the zone-boundary point k = (0, 0.5, 0) (one valley) and at the zone-boundary point k = (0, 0.5, 0) (one valley, 0.03 eV higher). Here k is in the reciprocal axes of the conventional cell. Valleys with a barrier of under 15 meV between them count as one. Where two bands cross, the interpolation can make the crossing look like a valley.", "These bands leave out spin–orbit coupling, which in so large a cell could need more than the 108 GiB of memory that we gave a run. It would change the coefficient wherever it splits or moves a band's edge. In the DFT code's r²SCAN, the bands have a gap of 1.28 eV with it, and a gap of 1.34 eV without.", "The sums count the calculated bands' states within 1.2 eV of the band edges, with BoltzTraP2's limit on the Fermi function's argument (fd._FD_XMAX) set to 60. For the second set, our script finds the mean squared velocity at each energy in bins of 0.005 meV, on up to eight randomly shifted k-meshes.", "BoltzTraP2 interpolated the bands from 669 k-points that symmetry leaves distinct, and misses further points near the edges by about 3 meV. The crystal's lattice planes lie up to 11.6 Å apart, so each k-point near a band edge was put on a line of 12 across the zone, at right angles to those planes. As a check, the sums were repeated with lines of half as many, and with a Fourier series that is smoother from one line to the next, each time with other random shifts. That changes the given tables of Seebeck coefficients and conductivities by 4% or less, with a coefficient's size taken as at least 86 μV/K and at most 500. Any that it changes by over 5%, or doesn't give, is null, as is an axis's coefficient wherever its conductivity is. So is any mass or power factor that rests on one, or itself changes by over 10%, or whose best doping isn't settled.", "The undoped values hang on the gap, and the coefficient above all on the assumption that electrons and holes have the same relaxation time. At 900 K they hold only for a perfect crystal, since a real one's defects can outnumber so few carriers. At 300 and 600 K so few carriers cross the gap that they aren't given.", "The values without an axis are for grains of all orientations side by side. In so low a symmetry the axes are the conductivity's principal ones, which are found anew at each doping and temperature. It can conduct under 5% as well along the third as it does at best, so the coefficient there is of little use."]}, "run_times": {"this_property": ["r²SCAN single point, 2 runs (40 atoms): 12 s (12 k-points) and 31 s (45 k-points) on 16 vCPUs (AMD EPYC).", "r²SCAN single point with band energies, 18 runs (40 atoms, 12 k-points): from 17 s (bands at 3 k-points) to 8.5 min (bands at 66 k-points) on 16 vCPUs, summing to 23 min.", "Gaussian-process model of a hybrid's correction to the bands, 4 runs: 5 to 8 s each on 4 vCPUs (AMD EPYC), summing to 25 s.", "HSE06 single point with band energies, 7 runs (40 atoms, 4 k-points, bands at 6 k-points, light settings): 35 to 67 s each on 32 vCPUs (AMD EPYC), summing to 5.3 min.", "BoltzTraP2, band interpolation and Boltzmann transport, 3 runs (40 atoms, 28 bands): from 14 s (546 irreducible k-points) to 15 s (669 irreducible k-points) on 4 vCPUs (AMD EPYC), summing to 43 s.", "BoltzTraP2, band interpolation and search for valleys (40 atoms, 28 bands, 411 irreducible k-points): 3 s on 4 vCPUs (AMD EPYC).", "Together these used 9.3 vCPU-hours."]}}